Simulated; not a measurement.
{"fragment": "AlH(CH3)", "formula": "AlCH4", "covered_by": "Me-amd*, 4 in the cell, or 2.5 a nm²", "abbreviations": {"Me-amd": "N,N'-dimethylacetamidinate, C4H9N2"}, "face": "RuAl(100)", "about": "Part of a network of reactions for the thermal atomic layer deposition of RuAl on itself. The slab was cut from the crystal at rev-vdW-DF2's lattice (a = 2.993 Å), and is 8.8 Å thick, with its lowest 57% of atoms held and Al outermost. In rev-vdW-DF2 it had the lowest surface energy of 8 endings of 5 low-index faces that aren't polar, each in its smallest cell, at chemical potentials midway between those of the film's equilibria with its two neighbouring solids. In rev-vdW-DF2's tests of this slab with Cl, CO and an adatom, a finer k-mesh than the energies' moved an energy of adsorption by up to 0.02 eV (0.9%), a wider cell (where the site was the same) by 0.02 eV (0.9%), and more held layers by 0.02 eV (1.2%), where the percentages are of those energies' mean size.", "method": "Plane-wave PAW DFT in our DFT code. rev-vdW-DF2 made the structures and vibrations, from starts that learned potentials proposed, and r²SCAN+rVV10, optB88-vdW and RPBE are single points on those structures. optB88-vdW is close kin to rev-vdW-DF2, so their agreement shows little. RPBE has no dispersion, so it binds large fragments too weakly, to the slab and to each other. A star marks what is adsorbed. Energies are electronic, with no zero-point energy unless they say so. PET-MAD ran with D3 dispersion. The slab is Al72Ru54, with its lowest 72 atoms held, in a cell of 1.61 nm² by 27.5 Å, with a dipole correction. Its k-mesh is 2×2 shifted for structures and 3×3 for energies, which are extrapolated from a Gaussian smearing of 0.2 eV. Each energy had a search for lower electronic states. rev-vdW-DF2's also tested for a magnet, and the other methods have spin only where it found one. In a bond or a structure the slab's atoms are marked (s) and the layer's (l), and z is from the slab's highest atom under the layer alone. Atoms count as bonded within 1.22 times the sum of their covalent radii plus 0.1 Å, and hollows of different stacking aren't told apart. Wavenumbers are with the slab held still, so by the reduced mass the stretch of a bond to one of its atoms is too low, by up to about half where that atom is much the lighter. The layer is held still too, so the stretch of a heavy atom's bond to one of its light atoms can be several times too low. The layer's copies are spectators, and whatever the equation names is added to them. Every structure has that same count, which stay whole on the slab but are arranged anew, and its energy is taken against the layer alone, as its own search arranged it, which needn't be the lowest way. What is added can squeeze the spectators into the rest of a small cell, which can cost more than on a wide face at this coverage. Only a metal atom that is added, bare or in a complex, may bond to spectators, and not if one of its ligands is their like. Any other bond to one counts as another species, and so as another step. Whether such a layer would form, or last at a process's temperature, isn't tested here.", "the_layer_alone_in_rev-vdW-DF2": {"copies_by_their_bonds": {"N to 1 Al (×2)": 4}}, "known_errors": ["Against 9 binding energies of H, O and small molecules on Ru, Rh and Ir, derived from measurements, the mean absolute error was 0.33 eV (29% of the mean size) in rev-vdW-DF2, 0.49 (43%) in r²SCAN+rVV10, 0.33 (29%) in optB88-vdW and 0.29 (25%) in RPBE. In rev-vdW-DF2, all of them were too strong. RPBE's error is mostly that of NH₃ and two alkanes, which it binds too weakly or not at all. In rev-vdW-DF2, 7 differences between them of over 0.2 eV (0.61 on average) were 25% off, and 100% had the right sign. So rev-vdW-DF2 missed our pass mark (0.2 eV and 25%, with differences under 50% off and 85% right in sign). Trends between faces are barely tested. No measured case had a halogen, a precursor or a large ligand, or was on Mo or a compound.", "In all 26 whole reactions that were checked against tabulated enthalpies (of metal halides, carbonyls and RuO₄), all four methods put the way from the gaseous precursor to the film too far uphill, by a mean 1.6 to 1.9 eV a molecule (47% to 57% of the mean size). Their spread doesn't show this error, and how it's shared among the steps is unknown.", "That check is of clean faces. Among spectators only two values were checked, water's binding among O on Ru and CO's barrier to burning among O on Rh (with 0.44 of a layer, against the measured 0.5), and the mean absolute error was 0.18 eV (20% of the mean size) in rev-vdW-DF2, 0.33 (37%) in r²SCAN+rVV10, 0.18 (21%) in optB88-vdW and 0.27 (30%) in RPBE. These are too few for a pass.", "A lower arrangement may exist. A fragment that is no step's reactant has seldom had such a start.", "Of 161 random states and tops on covered faces, a search twice as long from another seed found one lower by over 0.1 eV for 29 (18%), by 1.12 eV at most, and only a higher one for 25. It found one for 1 of the 2 that had none.", "In 14 random cases with no spin in the narrower cells, VASP's r²SCAN+rVV10 gave the saddles' heights over their two ends within 0.008 eV of this program's on average (1.0% of their mean size), and 0.04 eV at worst."], "search": "The learned potential PET-MAD relaxed 68 starts, and then 32 changes to the lowest. Some were set aside, as it broke up (1 start). Another learned potential relaxed the lowest again. DFT relaxed 4 of the proposed structures.", "reaction": "Al(solid) + CH4(g) → AlH(CH3)*", "its_energy_eV": {"covered": {"rev-vdW-DF2": 0.08, "r²SCAN+rVV10": -0.01, "optB88-vdW": -0.06, "RPBE": 1.04, "range": "1.10 eV, 370% of their mean size (0.14 eV without RPBE)", "signs": "differ"}, "clean": {"rev-vdW-DF2": 0.2, "r²SCAN+rVV10": 0.22, "optB88-vdW": 0.05, "RPBE": 0.54}}, "rise_from_the_clean_face_eV": {"rev-vdW-DF2": -0.12, "r²SCAN+rVV10": -0.24, "optB88-vdW": -0.11, "RPBE": 0.5, "range": "0.74 eV, 305% of their mean size (0.13 eV without RPBE)", "signs": "differ, but only by RPBE's"}, "in_rev-vdW-DF2": {"bonded": "Al to 4 Al and 1 Ru; H to 1 Al; Al to a spectator's N", "bonded_on_the_clean_face": "Al to 4 Al and 1 Ru; H to 1 Al", "bonds_to_the_slab_Å": {"Al1–Al(s)": [2.53, 2.72, 2.81, 2.94], "Al1–Ru(s)": [2.56], "H6–Al(s)": [1.78]}, "own_bonds_Å": {"Al1–C2": 2.01, "C2–H3": 1.1, "C2–H4": 1.11, "C2–H5": 1.1, "Al1–H6": 1.75}, "bader_charge_e": 0.47, "bader_charges_e": {"Al1": 2.08, "C2": -0.67, "H3": -0.03, "H4": -0.04, "H5": -0.03, "H6": -0.85}, "work_function_eV": {"the_layer_alone": 2.05, "with_it": 2.05}, "wavenumbers_cm-1": "93 155 219 228 259 327 571 604 631 704 1155 1242 1296 1392 1410 2897 2974 3000", "to_the_nearest_spectators_Å": ["Al1–N(l) 2.04", "H5–H(l) 2.04", "H5–H(l) 2.38"], "structure_Å": "Al1 0.00 0.00 1.45; C2 0.30 1.31 2.94; H3 1.34 1.67 3.02; H4 0.00 0.88 3.91; H5 -0.33 2.21 2.79; H6 -1.72 -0.22 1.65; Ru(s) 0.34 -0.13 -1.09; Al(s) 0.34 2.14 -0.21; Al(s) 2.56 -0.26 0.03; Al(s) -1.99 -0.18 -0.11; Al(s) 0.41 -2.36 -0.02; N(l) 0.54 -1.86 2.09; H(l) -2.35 2.29 3.06; H(l) 0.22 4.51 2.99"}, "notes": ["Some of the clean face's values are from a cell of another width."], "run_times": ["a search for a fragment's layers with the learned potential PET-MAD (246 atoms): 6,100 s on 16 vCPUs (AMD EPYC).", "anneals by molecular dynamics, and relaxations with a learned potential, and not DFT (186 atoms): 142 s on one shared H100.", "relaxations with a learned potential, and not DFT, 2 runs (186 to 192 atoms): 2 to 4 s each on one shared H100.", "rev-vdW-DF2 relaxation of a slab in our DFT code, 8 runs (186 to 192 atoms): 178 to 658 s each on 16 vCPUs (AMD EPYC, Intel Xeon).", "rev-vdW-DF2 single point on a slab in our DFT code, with a search for lower electronic states, 4 runs (186 to 192 atoms): 67 to 484 s each on 16 vCPUs (AMD EPYC).", "a search for a fragment's poses with the learned potential PET-MAD (132 atoms): 270 s on 16 vCPUs (AMD EPYC).", "a search for a fragment's poses among spectators with the learned potential PET-MAD (192 atoms): 1,044 s on 16 vCPUs (AMD EPYC).", "r²SCAN+rVV10 single point on a slab in our DFT code, with a search for lower electronic states, 2 runs (186 to 192 atoms): 220 to 231 s each on 16 vCPUs (AMD EPYC).", "optB88-vdW single point on a slab in our DFT code, with a search for lower electronic states, 2 runs (186 to 192 atoms): 95 to 398 s each on 16 vCPUs (AMD EPYC, Intel Xeon).", "RPBE single point on a slab in our DFT code, with a search for lower electronic states, 2 runs (186 to 192 atoms): 74 to 143 s each on 16 vCPUs (AMD EPYC, Intel Xeon).", "rev-vdW-DF2 force constants of an adsorbate by finite differences in our DFT code (192 atoms): 1,557 s on 16 vCPUs (Intel Xeon)."]}